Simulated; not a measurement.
{"formula": "Al2SnO4", "space_group": "Ama2", "property": "Seebeck coefficient against doping and temperature", "of": {"carriers": "electrons"}, "method": {"name": "Boltzmann equation at a constant relaxation time, on HSE06's bands with spin–orbit coupling, as our own script fitted them to its levels and r²SCAN's", "program": "The DFT code and BoltzTraP2 26.3.1", "known_error": "In our only tests with gaps over 1 eV in r²SCAN, on three oxides and TiCoSb, whose gaps reach 2.2 eV, it fell short of all 14 measured coefficients, typically by a third. Our checks add no k-points between the lines that a note describes, so a value can occasionally be off by several times what they show, above all where many bands cross near an edge, as in a supercell."}, "notes": ["Each mass is that of one parabolic band with as many electrons and the same conductivity or Seebeck coefficient.", "The values without an axis are for grains of all orientations side by side.", "While one sign of carrier conducts, the coefficient depends on how the relaxation time changes with energy, and not on its length. The second set of values has scattering in proportion to the density of states, which in doped crystals missed measurements by more, nearly always falling short, and sometimes had the wrong sign.", "The highest power factor is sought among the dopings of 10¹⁷ to 10²¹ per cm³ that give the coefficient the carriers' own sign, and leave the Fermi level within 0.5 eV of the gap.", "Doping only moves the Fermi level in the static crystal's bands, which is crude at 10²¹ per cm³. Phonon drag and polarons are left out, and whether the crystal can be so doped or so heated isn't calculated.", "The remaining notes are on the crystal's structure and ground state.", "The gap in r²SCAN is typically 20 to 30% too narrow, by our tests."], "structure": {"cell": {"a": 8.311, "b": 9.404, "c": 5.036}, "sites": [["Al", "8c", 0.0533, 0.1704, 0], ["Sn", "4b", 0.25, 0.051, 0.4803], ["O", "4a", 0, 0, 0.0947], ["O", "4b", 0.25, 0.1839, 0.1405], ["O", "8c", 0.0666, 0.1977, 0.6534]], "relaxed_in": "r²SCAN", "starting_structure": "a calculated one, made by putting other elements into a structure from the Materials Project or the Crystallography Open Database and relaxing it with the learned potential PET-OMat"}, "values": {"net_doping_per_cm3": [1e+18, 1e+19, 1e+20, 1e+21], "seebeck_coefficient_microvolt_per_K": {"300 K": [-528, -336, -179, -60], "600 K": [-658, -461, -271, -103], "900 K": [-712, -514, -318, -132]}, "seebeck_coefficient_with_scattering_by_density_of_states_microvolt_per_K": {"300 K": [-417, -224, -77, -45], "600 K": [-552, -356, -179, -70], "900 K": [-630, -432, -243, -90]}, "seebeck_coefficient_by_axis_microvolt_per_K": {"a": {"300 K": [-528, -337, -180, -59], "600 K": [-659, -461, -271, -103], "900 K": [-712, -514, -318, -133]}, "b": {"300 K": [-497, -304, -144, -48], "600 K": [-620, -423, -236, -94], "900 K": [-688, -490, -297, -132]}, "c": {"300 K": [-553, -361, -199, -65], "600 K": [-677, -479, -286, -106], "900 K": [-721, -523, -326, -132]}}, "conductivity_over_relaxation_time_1e18_per_ohm_m_s": {"300 K": [0.034, 0.34, 3.2, 28], "600 K": [0.03, 0.3, 2.9, 26], "900 K": [0.027, 0.27, 2.7, 24]}, "conductivity_over_relaxation_time_by_axis_1e18_per_ohm_m_s": {"a": {"300 K": [0.04, 0.39, 3.8, 32], "600 K": [0.035, 0.35, 3.5, 31], "900 K": [0.032, 0.32, 3.1, 28]}, "b": {"300 K": [0.028, 0.28, 2.3, 12], "600 K": [0.019, 0.18, 1.7, 12], "900 K": [0.014, 0.14, 1.4, 11]}, "c": {"300 K": [0.034, 0.34, 3.6, 38], "600 K": [0.037, 0.37, 3.7, 37], "900 K": [0.035, 0.35, 3.5, 33]}}, "fermi_level_above_the_conduction_band_bottom_eV": {"300 K": [-0.08, -0.02, 0.06, 0.2], "600 K": [-0.24, -0.12, 0.01, 0.19], "900 K": [-0.43, -0.25, -0.07, 0.17]}, "conductivity_mass_in_electron_masses": {"300 K": [0.83, 0.83, 0.87, 1.0], "600 K": [0.93, 0.94, 0.96, 1.1], "900 K": [1.0, 1.0, 1.1, 1.2]}, "seebeck_mass_in_electron_masses": {"300 K": [1.3, 1.4, 1.7, 2.0], "600 K": [1.8, 1.8, 1.9, 1.9], "900 K": [1.8, 1.8, 1.8, 1.7]}, "highest_power_factor_over_relaxation_time_1e10_W_per_m_K2_s": {"300 K": 13, "600 K": 32, "900 K": 45}, "doping_at_that_power_factor_per_cm3": {"300 K": 4e+20, "600 K": 5e+20, "900 K": 6e+20}, "seebeck_coefficient_at_that_power_factor_microvolt_per_K": {"300 K": -110, "600 K": -151, "900 K": -168}, "gap_of_these_bands_eV": 4.66}, "ground_state": {"method": "r²SCAN", "program": "dft", "energy_above_hull_meV_per_atom": 82, "magnetic_order": "none"}, "notes_on_the_results": {"notes": ["The bands are r²SCAN's, corrected by a fit to HSE06's own levels at 49 k-points. Near the edges the fit misses a point that is left out of it by about 2 meV, on average.", "The bands have a gap of 4.66 eV, against a gap of 4.04 eV in r²SCAN with spin–orbit coupling.", "Within 0.3 eV of their bottom, the conduction bands have minima at Γ (one valley) and at the zone-boundary point k = (0, 0.5, 0.5) (2 valleys, 0.06 eV higher). Here k is in the reciprocal axes of the conventional cell. Valleys with a barrier of under 15 meV between them count as one. Where two bands cross, the interpolation can make the crossing look like a valley.", "The sums count the calculated bands' states within 1.2 eV of the band edges, with BoltzTraP2's limit on the Fermi function's argument (fd._FD_XMAX) set to 60. For the second set, our script finds the mean squared velocity at each energy in bins of 0.005 meV, on up to eight randomly shifted k-meshes.", "BoltzTraP2 interpolated the bands from 609 k-points that symmetry leaves distinct, and misses further points near the edges by about 1 meV. The crystal's lattice planes lie up to 8.3 Å apart, so each k-point near a band edge was put on a line of 16 across the zone, at right angles to those planes. As a check, the sums were repeated with lines of half as many, and with a Fourier series that is smoother from one line to the next, each time with other random shifts. That changes the given tables of Seebeck coefficients and conductivities by 3% or less, with a coefficient's size taken as at least 86 μV/K and at most 500."]}, "run_times": {"this_property": ["r²SCAN+SOC single point with band energies, 6 runs (14 atoms, 48 k-points): from 13 s (bands at 17 k-points) to 37 s (bands at 99 k-points) on 16 vCPUs (AMD EPYC), summing to 2.1 min.", "Gaussian-process model of a hybrid's correction to the bands, 3 runs: 1 to 2 s each on 4 vCPUs (AMD EPYC), summing to 5 s.", "HSE06+SOC single point with band energies, 2 runs (14 atoms, 24 k-points, light settings): 1.9 min (bands at 17 k-points) and 2.0 min (bands at 21 k-points) on 16 vCPUs (AMD EPYC).", "r²SCAN+SOC single point with band energies, 3 runs (14 atoms, 48 k-points): from 34 s (bands at 130 k-points) to 42 s (bands at 131 k-points) on 16 vCPUs (Intel Xeon), summing to 1.9 min.", "BoltzTraP2, band interpolation and Boltzmann transport, 3 runs (14 atoms, 10 bands): from 16 s (609 irreducible k-points) to 20 s (334 irreducible k-points) on 4 vCPUs (Intel Xeon), summing to 55 s.", "BoltzTraP2, band interpolation and search for valleys (14 atoms, 10 bands, 223 irreducible k-points): 4 s on 4 vCPUs (Intel Xeon).", "Together these used 2.2 vCPU-hours."]}}